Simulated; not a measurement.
{"formula": "CaRhPdAs2", "space_group": "I-4m2", "property": "relaxed structure and formation energy", "method": {"name": "r²SCAN", "program": "dft", "known_error": "On compounds other than oxides and halides in our tests, it missed measured formation enthalpies by 0.06 eV per atom and volumes by 1.6% on average. Its competing phases and elements may have used any of our builds. Put on one zero, their energies agreed within 0.13 meV per atom in nine of ten, but about one magnetic run in fifty ended in another state."}, "notes": ["A learned potential took the relaxation's first steps, and DFT finished it. No distortion of lower symmetry was looked for, except any that an order of spins or orbitals brings, so the crystal may be unstable against one.", "The hull is built from a list of measured and predicted phases of these elements, in the same method. Most of those were relaxed by a learned potential and then loosely by DFT, which in a few left the potential's cell as it was.", "In our tests the cohesive energies of 22 transition metals missed by 0.4 eV per atom on average, and a compound carries its elements' errors in proportion.", "The states at the Fermi level are averaged over about 0.1 eV.", "Our list of phases has no other structure of this formula, so none was compared."], "structure": {"cell": {"a": 4.27, "c": 10.146}, "sites": [["Ca", "2a", 0, 0, 0], ["Rh", "2c", 0, 0.5, 0.25], ["Pd", "2d", 0, 0.5, 0.75], ["As", "4e", 0, 0, 0.3759]], "relaxed_in": "r²SCAN", "before_relaxation": {"source": "a calculated one from the Alexandria database", "space_group": "I-4m2", "cell": {"a": 4.327, "c": 10.173}, "sites": [["Ca", "2a", 0, 0, 0], ["Rh", "2c", 0, 0.5, 0.25], ["Pd", "2d", 0, 0.5, 0.75], ["As", "4e", 0, 0, 0.3747]]}}, "values": {"formation_energy_eV_per_atom": -0.779, "energy_above_hull_meV_per_atom": 89, "cohesive_energy_eV_per_atom": 4.25, "band_gap_eV": 0.0, "states_at_fermi_level_per_eV_per_atom": 0.75, "unenhanced_sommerfeld_coefficient_mJ_per_K2_per_mol_of_atoms": 1.77, "density_g_per_cm3": 7.17, "volume_Å3_per_atom": 18.5, "magnetic_order": "none", "dimensions_of_bonding": 3, "is_polar": false, "nearest_neighbours_Å": {"Pd–As": 2.49, "Rh–As": 2.49, "Ca–As": 3.27}, "neighbours": {"Ca": "8 As at 3.27 Å [2 more As at 3.81 Å]", "Rh": "4 As at 2.49 Å and 4 Pd at 3.02 Å [RhAs₄ tetrahedron, angles 105 to 118°]", "Pd": "4 As at 2.49 Å and 4 Rh at 3.02 Å [PdAs₄ tetrahedron, angles 105 to 118°]", "As": "2 Rh at 2.49 Å, 2 Pd at 2.49 Å, 1 As at 2.52 Å and 4 Ca at 3.27 Å"}, "shortest_distances_of_other_pairs_Å": {"Ca–Rh": 3.32, "Ca–Pd": 3.32}, "lowest_mixture_of_other_formulas": [{"formula": "Ca3Pd4As4", "space_group": "Pmmm", "share_of_atoms": 0.423, "formation_energy_eV_per_atom": -0.964, "structure_is_by_analogy": true}, {"formula": "Ca5Rh19As12", "space_group": "P-62m", "share_of_atoms": 0.277, "formation_energy_eV_per_atom": -0.804, "structure_is_by_analogy": true}, {"formula": "RhAs2", "space_group": "P2_1/c", "share_of_atoms": 0.162, "formation_energy_eV_per_atom": -0.568, "structure_is_from": "the Materials Project"}, {"formula": "CaPdAs", "space_group": "P-6m2", "share_of_atoms": 0.139, "formation_energy_eV_per_atom": -1.058, "structure_is_by_analogy": true}], "energy_above_that_mixture_meV_per_atom": 89}, "notes_on_the_results": {"notes": ["Through its 8 As, Ca shares faces with 4 Ca, edges with 4 Ca, 4 Rh and 4 Pd, and corners with 8 Rh and 8 Pd. Through its 4 As, Rh shares edges with 4 Ca and 4 Pd, and corners with 8 Ca and 4 Rh (Rh–As–Rh 118°). Through its 4 As, Pd shares edges with 4 Ca and 4 Rh, and corners with 8 Ca and 4 Pd (Pd–As–Pd 118°).", "The formation energy is relative to fcc Ca, fcc Rh, fcc Pd (ferromagnetic in r²SCAN, unlike the real metal; the moments lower that metal by about 10 meV per Pd atom) and black As (not its usual form).", "No lower state came from starting with parallel or opposed spins."]}, "run_times": {"relaxation_and_ground_state": ["The learned potential PET-MAD, first guess at the structure, which DFT may not use (5 atoms): 9 s on 4 vCPUs (Intel Xeon).", "r²SCAN single point, 11 runs: from 8 s (5 atoms, 400 k-points, light settings) to 31 s (10 atoms, 216 k-points, spin-polarised, light settings) on 4 vCPUs (AMD EPYC), summing to 2.6 min.", "r²SCAN single point (10 atoms, 256 k-points, spin-polarised, light settings): 10 s on 16 vCPUs (AMD EPYC).", "r²SCAN relaxation (5 atoms, 400 k-points, 6 steps): 16 s on 4 vCPUs (AMD EPYC).", "r²SCAN single point with band energies (5 atoms, 512 k-points, bands at 199 k-points): 24 s on 4 vCPUs (AMD EPYC).", "Together these used 16 vCPU-minutes."]}}